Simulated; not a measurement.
{"layers_of": "C2H4", "formula": "C2H4", "series": "Only the coverage changes.", "face": "Ir(100)", "about": "Part of a network of reactions for the thermal atomic layer deposition of Ir on itself. The slab was cut from the crystal at rev-vdW-DF2's lattice (a = 3.859 Å), and is 7.7 Å thick, with its lowest 60% of atoms held. In rev-vdW-DF2 its surface energy is 22% above that of the lowest face that was tried, (111). In rev-vdW-DF2's tests of this slab with Cl, CO and an adatom, a finer k-mesh than the energies' moved an energy of adsorption by up to 0.009 eV (0.5%), a wider cell (where the site was the same) by 0.02 eV (0.9%), and more held layers by 0.06 eV (3.3%), where the percentages are of those energies' mean size. This face is as it was cut. A real clean Ir(100) takes on a denser, nearly hexagonal top layer, which many adsorbates undo, and which wasn't calculated.", "method": "Plane-wave PAW DFT in our DFT code. rev-vdW-DF2 made the structures and vibrations, from starts that learned potentials proposed, and r²SCAN+rVV10, optB88-vdW and RPBE are single points on those structures. optB88-vdW is close kin to rev-vdW-DF2, so their agreement shows little. RPBE has no dispersion, so it binds large fragments too weakly, to the slab and to each other. A star marks what is adsorbed. Energies are electronic, with no zero-point energy unless they say so. PET-MAD ran with D3 dispersion. The slab is Ir80, with its lowest 48 atoms held, in a cell of 1.19 nm² by 25 Å, with a dipole correction. Its k-mesh is 2×2 shifted for structures and 3×3 shifted for energies, which are extrapolated from a Gaussian smearing of 0.2 eV. Each energy had a search for lower electronic states. rev-vdW-DF2's also tested for a magnet, and the other methods have spin only where it found one. Each layer is the lowest that was found with every copy whole and touching the slab, and with no atom of the slab over about 1.8 Å from its site. It has to repeat with the cell, so an order that doesn't fit is missed. Copies may not come within bonding distance, of about 1.25 single bonds, except by metal, Si or B atoms, or as bare P. Nothing here tests a layer against breaking up, or against a compound of the film.", "known_errors": ["Against 9 binding energies of H, O and small molecules on Ru, Rh and Ir, derived from measurements, the mean absolute error was 0.33 eV (29% of the mean size) in rev-vdW-DF2, 0.49 (43%) in r²SCAN+rVV10, 0.33 (29%) in optB88-vdW and 0.29 (25%) in RPBE. In rev-vdW-DF2, all of them were too strong. RPBE's error is mostly that of NH₃ and two alkanes, which it binds too weakly or not at all. In rev-vdW-DF2, 7 differences between them of over 0.2 eV (0.61 on average) were 25% off, and 100% had the right sign. So rev-vdW-DF2 missed our pass mark (0.2 eV and 25%, with differences under 50% off and 85% right in sign). Trends between faces are barely tested. No measured case had a halogen, a precursor or a large ligand, or was on Mo or a compound.", "Against the 7 densest layers seen in vacuum on Ru and Rh, the mean absolute error was 0.10 of a layer (17% of the mean size) in rev-vdW-DF2, 0.14 (23%) in r²SCAN+rVV10, 0.10 (17%) in optB88-vdW and 0.08 (14%) in RPBE. Ours end where one more molecule binds by under 30 kT, partly at assumed temperatures, and Cl's and Br's were 56% and 31% too dense in rev-vdW-DF2, though slow sticking may limit the measured ones. Against 2 measured falls of binding with coverage on Ru, the mean absolute error was 0.18 eV (41% of the mean size) in rev-vdW-DF2, 0.15 (34%) in r²SCAN+rVV10, 0.18 (40%) in optB88-vdW and 0.07 (16%) in RPBE. So rev-vdW-DF2 met our pass mark (20% in the layers, and 0.2 eV and 50% in the falls). No measured case was of a large ligand, or on Mo or a compound.", "For 42 random fragments and faces, a search twice as long from another seed differed by 0.010 eV a copy on average over 216 counts (4% of their mean change with coverage), and 0.24 at worst, where no atom of the slab had moved by over 0.8 Å. Where one had, it was 0.037 eV a copy on average over 69 counts (11% of their mean change with coverage), and 0.23 at worst.", "In 54 random cases with no spin in the narrower cells, VASP's r²SCAN+rVV10 gave the changes in a copy's mean energy with coverage within 0.011 eV of this program's on average (2.4% of their mean size), and 0.05 eV at worst."], "search": "At each count the learned potential PET-MAD began 64 to 96 relaxations, of ordered and random arrangements and of changes to the lowest. Another learned potential also ranked the lowest, with short anneals. DFT relaxed up to 5 of each count, and a lower one may exist.", "reaction": "C2H4(g) → C2H4*", "how_to_read": "A further copy's energy is the mean for those added since the row before. Structures have z from the clean slab's highest atom, and leave out H. Distances between copies leave out H.", "clean_face_in_rev-vdW-DF2": {"sides_Å": [[10.91, 0.0], [0.0, 10.91]], "repeats_of_its_smallest_cell": 16, "work_function_eV": 5.81, "highest_atoms_Å": "Ir 1.36 1.36 -1.82; Ir 1.36 4.09 -1.82; Ir 1.36 6.82 -1.82; Ir 1.36 9.55 -1.82; Ir 4.09 1.36 -1.82; Ir 4.09 4.09 -1.82; Ir 4.09 6.82 -1.82; Ir 4.09 9.55 -1.82; Ir 6.82 1.36 -1.82; Ir 6.82 4.09 -1.82; Ir 6.82 6.82 -1.82; Ir 6.82 9.55 -1.82; Ir 9.55 1.36 -1.82; Ir 9.55 4.09 -1.82; Ir 9.55 6.82 -1.82; Ir 9.55 9.55 -1.82; Ir 0.00 0.00 0.00; Ir 0.00 2.73 0.00; Ir 0.00 5.46 0.00; Ir 0.00 8.19 0.00; Ir 2.73 0.00 0.00; Ir 2.73 2.73 0.00; Ir 2.73 5.46 0.00; Ir 2.73 8.19 0.00; Ir 5.46 0.00 0.00; Ir 5.46 2.73 0.00; Ir 5.46 5.46 0.00; Ir 5.46 8.19 0.00; Ir 8.19 0.00 0.00; Ir 8.19 2.73 0.00; Ir 8.18 5.46 0.00; Ir 8.19 8.19 0.00"}, "layers": [{"copies": 1, "per_nm²": 0.8, "each_further_copy_eV": {"rev-vdW-DF2": -1.68, "r²SCAN+rVV10": -1.92, "optB88-vdW": -1.63, "RPBE": -0.92, "range": "1.00 eV, 65% of their mean size (0.29 eV without RPBE)", "signs": "agree"}, "in_rev-vdW-DF2": {"copies_by_their_bonds": {"C to 1 Ir (×2)": 1}, "bonds_to_the_slab_Å": {"C–Ir": "2.15"}, "mean_bader_charge_e": -0.08, "work_function_eV": 5.41, "largest_move_of_a_slab_atom_Å": 0.06, "structure_Å": "C 10.29 10.91 2.12; C 8.80 10.91 2.12"}}, {"copies": 2, "per_nm²": 1.7, "each_further_copy_eV": {"rev-vdW-DF2": -1.67, "r²SCAN+rVV10": -1.9, "optB88-vdW": -1.62, "RPBE": -0.87, "range": "1.03 eV, 68% of their mean size (0.28 eV without RPBE)", "signs": "agree"}, "mean_of_all_copies_eV": {"rev-vdW-DF2": -1.67, "r²SCAN+rVV10": -1.91, "optB88-vdW": -1.62, "RPBE": -0.9}, "in_rev-vdW-DF2": {"copies_by_their_bonds": {"C to 1 Ir (×2)": 2}, "bonds_to_the_slab_Å": {"C–Ir": "2.15"}, "to_the_nearest_other_copy_Å": "3.97", "mean_bader_charge_e": -0.11, "work_function_eV": 5.09, "largest_move_of_a_slab_atom_Å": 0.07, "structure_Å": "C 0.62 5.46 2.12; C 2.11 5.46 2.12; C 6.08 5.46 2.12; C 7.57 5.45 2.12"}}, {"copies": 3, "per_nm²": 2.5, "each_further_copy_eV": {"rev-vdW-DF2": -1.64, "r²SCAN+rVV10": -1.88, "optB88-vdW": -1.59, "RPBE": -0.82, "range": "1.06 eV, 72% of their mean size (0.29 eV without RPBE)", "signs": "agree"}, "mean_of_all_copies_eV": {"rev-vdW-DF2": -1.66, "r²SCAN+rVV10": -1.9, "optB88-vdW": -1.61, "RPBE": -0.87}, "in_rev-vdW-DF2": {"copies_by_their_bonds": {"C to 1 Ir (×2)": 3}, "bonds_to_the_slab_Å": {"C–Ir": "2.14 to 2.15"}, "to_the_nearest_other_copy_Å": "3.57 to 3.97", "mean_bader_charge_e": -0.13, "work_function_eV": 4.85, "largest_move_of_a_slab_atom_Å": 0.08, "structure_Å": "C 8.81 2.73 2.12; C 10.30 2.73 2.12; C 3.35 2.60 2.12; C 4.84 2.72 2.12; C 2.73 7.60 2.11; C 2.73 6.11 2.11"}}, {"copies": 4, "per_nm²": 3.4, "each_further_copy_eV": {"rev-vdW-DF2": -1.61, "r²SCAN+rVV10": -1.85, "optB88-vdW": -1.56, "RPBE": -0.71, "range": "1.14 eV, 80% of their mean size (0.29 eV without RPBE)", "signs": "agree"}, "mean_of_all_copies_eV": {"rev-vdW-DF2": -1.65, "r²SCAN+rVV10": -1.89, "optB88-vdW": -1.6, "RPBE": -0.83}, "in_rev-vdW-DF2": {"copies_by_their_bonds": {"C to 1 Ir (×2)": 4}, "bonds_to_the_slab_Å": {"C–Ir": "2.14 to 2.15"}, "to_the_nearest_other_copy_Å": "3.54", "mean_bader_charge_e": -0.15, "work_function_eV": 4.68, "largest_move_of_a_slab_atom_Å": 0.08, "structure_Å": "C 8.32 3.39 2.11; C 8.21 4.88 2.11; C 10.26 -0.03 2.11; C 8.77 -0.12 2.12; C 2.86 10.25 2.11; C 2.75 8.77 2.11; C 4.81 2.76 2.11; C 3.32 2.85 2.12"}}, {"copies": 5, "per_nm²": 4.2, "each_further_copy_eV": {"rev-vdW-DF2": -1.58, "r²SCAN+rVV10": -1.8, "optB88-vdW": -1.53, "RPBE": -0.64, "range": "1.16 eV, 84% of their mean size (0.27 eV without RPBE)", "signs": "agree"}, "mean_of_all_copies_eV": {"rev-vdW-DF2": -1.64, "r²SCAN+rVV10": -1.87, "optB88-vdW": -1.59, "RPBE": -0.79}, "in_rev-vdW-DF2": {"copies_by_their_bonds": {"C to 1 Ir (×2)": 5}, "bonds_to_the_slab_Å": {"C–Ir": "2.14 to 2.15"}, "to_the_nearest_other_copy_Å": "3.50 to 3.55", "mean_bader_charge_e": -0.17, "work_function_eV": 4.55, "largest_move_of_a_slab_atom_Å": 0.08, "structure_Å": "C 5.36 8.77 2.12; C 5.54 10.25 2.11; C 10.33 7.87 2.09; C 8.86 8.13 2.10; C 7.61 2.73 2.11; C 6.12 2.84 2.11; C 2.74 4.89 2.11; C 2.63 3.41 2.11; C 2.03 -0.05 2.11; C 0.57 0.25 2.10"}}, {"copies": 6, "per_nm²": 5.0, "each_further_copy_eV": {"rev-vdW-DF2": -1.1, "r²SCAN+rVV10": -1.35, "optB88-vdW": -1.03, "RPBE": 0.0, "range": "1.35 eV, 155% of their mean size (0.32 eV without RPBE)", "signs": "too near zero to tell"}, "mean_of_all_copies_eV": {"rev-vdW-DF2": -1.55, "r²SCAN+rVV10": -1.78, "optB88-vdW": -1.49, "RPBE": -0.66}, "in_rev-vdW-DF2": {"copies_by_their_bonds": {"C to 1 Ir (×2)": 6}, "bonds_to_the_slab_Å": {"C–Ir": "2.12 to 2.18"}, "to_the_nearest_other_copy_Å": "3.36", "mean_bader_charge_e": -0.18, "work_function_eV": 4.43, "largest_move_of_a_slab_atom_Å": 0.11, "structure_Å": "C 8.09 10.05 2.11; C 7.80 8.59 2.08; C 3.35 5.48 2.09; C 4.84 5.44 2.09; C 8.09 4.59 2.11; C 7.79 3.13 2.08; C 3.35 0.02 2.09; C 4.84 -0.02 2.09; C 0.39 2.33 2.08; C 0.10 0.87 2.11; C 11.31 7.79 2.08; C 11.02 6.32 2.11"}}, {"copies": 7, "per_nm²": 5.9, "each_further_copy_eV": {"rev-vdW-DF2": -0.59, "r²SCAN+rVV10": -0.83, "optB88-vdW": -0.5, "RPBE": 0.72, "range": "1.55 eV, 235% of their mean size (0.33 eV without RPBE)", "signs": "differ, but only by RPBE's"}, "mean_of_all_copies_eV": {"rev-vdW-DF2": -1.41, "r²SCAN+rVV10": -1.65, "optB88-vdW": -1.35, "RPBE": -0.46}, "in_rev-vdW-DF2": {"copies_by_their_bonds": {"C to 1 Ir (×2)": 7}, "bonds_to_the_slab_Å": {"C–Ir": "2.11 to 2.16"}, "to_the_nearest_other_copy_Å": "3.21 to 3.31", "mean_bader_charge_e": -0.19, "work_function_eV": 4.43, "largest_move_of_a_slab_atom_Å": 0.08, "structure_Å": "C 10.28 5.38 2.10; C 8.84 5.76 2.09; C 3.36 11.00 2.09; C 4.80 10.61 2.09; C 5.28 7.38 2.08; C 5.31 5.91 2.08; C 8.36 8.98 2.08; C 8.33 10.46 2.08; C 2.01 3.10 2.06; C 0.72 2.36 2.06; C 0.66 8.43 2.05; C 2.06 7.95 2.05; C 6.08 2.78 2.12; C 7.57 2.67 2.12"}}, {"copies": 8, "per_nm²": 6.7, "each_further_copy_eV": {"rev-vdW-DF2": -0.76, "r²SCAN+rVV10": -1.04, "optB88-vdW": -0.65, "RPBE": 0.64, "range": "1.68 eV, 217% of their mean size (0.39 eV without RPBE)", "signs": "differ, but only by RPBE's"}, "mean_of_all_copies_eV": {"rev-vdW-DF2": -1.33, "r²SCAN+rVV10": -1.57, "optB88-vdW": -1.26, "RPBE": -0.33}, "in_rev-vdW-DF2": {"copies_by_their_bonds": {"C to 1 Ir (×2)": 8}, "bonds_to_the_slab_Å": {"C–Ir": "2.13 to 2.14"}, "to_the_nearest_other_copy_Å": "3.24 to 3.25", "mean_bader_charge_e": -0.2, "work_function_eV": 4.43, "largest_move_of_a_slab_atom_Å": 0.05, "structure_Å": "C 4.81 0.17 2.08; C 3.37 -0.15 2.08; C 8.83 5.29 2.08; C 10.27 5.61 2.08; C 5.29 3.38 2.08; C 5.62 4.82 2.08; C 8.35 2.08 2.08; C 8.02 0.64 2.08; C 0.16 10.26 2.08; C -0.16 8.82 2.08; C 2.89 7.55 2.08; C 2.56 6.11 2.08; C 7.54 8.35 2.08; C 6.10 8.03 2.08; C 2.08 2.90 2.08; C 0.64 2.56 2.08"}}, {"copies": 9, "per_nm²": 7.6, "each_further_copy_eV": {"rev-vdW-DF2": 3.29, "r²SCAN+rVV10": 2.89, "optB88-vdW": 3.55, "RPBE": 4.91, "range": "2.02 eV, 55% of their mean size (0.66 eV without RPBE)", "signs": "agree"}, "mean_of_all_copies_eV": {"rev-vdW-DF2": -0.82, "r²SCAN+rVV10": -1.08, "optB88-vdW": -0.73, "RPBE": 0.25}, "in_rev-vdW-DF2": {"copies_by_their_bonds": {"C to 1 Ir (×2)": 7, "C to 1 Ir; C to 2 Ir": 2}, "bonds_to_the_slab_Å": {"C–Ir": "2.08 to 2.43"}, "to_the_nearest_other_copy_Å": "2.57 to 3.02", "mean_bader_charge_e": -0.2, "work_function_eV": 4.17, "largest_move_of_a_slab_atom_Å": 0.16, "structure_Å": "C 5.82 10.39 2.03; C 5.33 9.00 2.05; C 3.00 5.33 2.05; C 4.40 5.72 2.09; C 9.24 0.29 2.04; C 10.71 0.13 2.05; C 11.03 4.65 2.05; C 10.54 3.25 2.03; C 2.45 8.31 2.05; C 1.05 7.92 2.09; C 8.00 8.28 2.19; C 9.41 8.21 1.98; C 2.67 2.10 2.06; C 2.77 0.62 2.06; C 8.35 5.36 2.19; C 6.95 5.44 1.97; C 5.65 2.60 2.06; C 7.11 2.43 2.04"}}], "denser_layers": "With 10 copies DFT's relaxations left no such layer: a copy broke up (7 starts). Beyond 8 in the cell further copies are unbound against C2H4(g) in every method, so those rows are forced packings. A real layer may saturate well before that.", "whether_the_methods_agree_on_further_copies": {"margin_eV": 0.05, "on_each_member's_sign": {"agree": 6, "disagree": 2, "too_close_to_tell": 1}, "on_each_pair's_order": {"agree": 31, "disagree": 0, "too_close_to_tell": 5}}, "run_times": ["a search for a fragment's layers with the learned potential PET-MAD (140 atoms): 3,138 s on 16 vCPUs (Intel Xeon).", "anneals by molecular dynamics, and relaxations with a learned potential, and not DFT, 10 runs (86 to 140 atoms): 84 to 120 s each on one shared H100.", "relaxations with a learned potential, and not DFT, 10 runs (86 to 140 atoms): 1 to 3 s each on one shared H100.", "rev-vdW-DF2 relaxation of a slab in our DFT code, 44 runs (80 to 140 atoms): 58 to 1,191 s each on 16 vCPUs (AMD EPYC, Intel Xeon).", "rev-vdW-DF2 single point on a slab in our DFT code, with a search for lower electronic states, 11 runs (80 to 134 atoms): 29 to 2,117 s each on 16 vCPUs (AMD EPYC, Intel Xeon).", "r²SCAN+rVV10 single point on a slab in our DFT code, with a search for lower electronic states, 10 runs (80 to 134 atoms): 193 to 1,078 s each on 16 vCPUs (AMD EPYC, Intel Xeon).", "optB88-vdW single point on a slab in our DFT code, with a search for lower electronic states, 10 runs (80 to 134 atoms): 49 to 165 s each on 16 vCPUs (AMD EPYC, Intel Xeon).", "RPBE single point on a slab in our DFT code, with a search for lower electronic states, 10 runs (80 to 134 atoms): 56 to 182 s each on 16 vCPUs (AMD EPYC, Intel Xeon)."]}